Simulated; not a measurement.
{"material": "ZrCu4Ag", "space_group": "F-43m (216)", "method": "Plane-wave PAW DFT in our DFT code, on a perfect, fully ordered crystal, which may really be disordered, or stable only at another pressure or temperature. The main method, r²SCAN, relaxed it at 0 K within its space group, and searched its primitive cell for a lower electronic or magnetic state. Its Fermi surface is in r²SCAN, PBEsol, LAK (the meta-GGA of Lebeda, Aschebrock and Kümmel), HSE06 and r²SCAN with spin–orbit coupling, all from that structure and any moments, with no further search. Spin–orbit coupling is left out unless it's named. The interpolated bands were cut into sheets at a row of energies, for a thermal mean at 295 K, and Chambers's formula was summed over the electrons' semiclassical orbits on them, without magnetic breakdown. Except in any section on phonons, the scattering isn't calculated. Every state is assumed to have either the same mean free path λ or the same relaxation time, whose size then cancels from the weak-field Hall coefficient.", "definitions": "The Hall tensor R is that of E = (R B) × J, and is negative for electrons. Its mean is a third of its trace. The Hall density is 1/|eR|, from that mean, and counts the carriers only for a single round pocket. ρλ is the resistivity times an equal path, and its mean is that of the mean conductivity. The Hall mobility is the size of the mean R over the mean resistivity, so in an anisotropic metal it mixes directions. It's left out where the anisotropy is extreme, or puts it above the mobility for every choice of axes. The ballistic conductance is per area of the named plane. x lies along a, y in the plane of a and b, and z at right angles to both.", "tests": "Our tests, as shares of a Hall tensor's largest component (or of 0.5e-10 m³/C, if that is more), for assumed scattering: in the main method, finer meshes and sheets moved about 4,000 metals' tensors at 0 K by a median 0.3%, about one in 100 by over 10%, and the worst by 56%. Our own sum over the triangles stands in for the orbits where the usual sheets failed, where ρλ differs over tenfold between directions, or where the tensors at 0 and 295 K lie very far apart. In PBEsol, VASP with BoltzTraP2 repeated 131 cells of up to 8 atoms within a median 2.5% for equal paths and 5% for equal times, though a tenth were over about 20% off, and the worst 73%. The finer settings moved the mean transverse magnetoresistance at 100 T nm by a median 0.3% of itself and up to 20%, where it's over 0.001%. HSE06's k-mesh is twice as coarse as the others', and neither it nor the phonons' meshes were tested.", "lab_check": "Our Hall coefficients missed their lab check, which was fixed beforehand for equal paths. In 15 nonmagnetic compounds at room temperature, two of them silicides and none an aluminide, the main method's differed from the measured ones by a median 59%, with one sign wrong, and 5 of 14 elements' signs were wrong too. For equal times the compounds' differed by 57%, with no sign wrong. With the phonons' own scattering they differed by 39%, with no sign wrong, in the 14 that gave a value. Most of the measurements are of films or were read off figures, and three doubtful ones were left out. Other studies of three of our worst misses, which we looked for only afterwards, differ from those used by up to tenfold and lie nearer to ours, so these figures may overstate our errors up to twofold.", "doubts": ["Some of these results are doubtful; see the notes after them."], "with_the_phonons'_scattering": {"method": "The linearised Boltzmann equation was solved at 295 K, at each functional's own 0 K lattice and without spin–orbit coupling, with harmonic phonons and their couplings from density-functional perturbation theory. It leaves out thermal expansion, anharmonicity, defects and all other scattering. The mean free path is ρλ over the resistivity, averaged over three axes.", "by_method": {"r²SCAN": {"Hall_coefficient_1e-10_m3_C": -0.499, "resistivity_uohm_cm": 31.2, "mean_free_path_nm": 3.72, "Hall_mobility_cm2_V_s": 1.6, "cell_lengths_A": [6.934, 6.934, 6.934]}}, "the_resistivity's_lab_check": "This method missed its lab check. At room temperature the main method differed from the measured phonon-limited resistivities of 10 compounds by a factor of 1.6 on average (7 too low). Studies of one compound can differ by 70%. It differed from 16 less certain values, most of which include defects' resistance, by a factor of 1.9 on average (15 too low)."}, "Hall_coefficient_at_295_K_for_assumed_scattering_1e-10_m3_C": {"r²SCAN": {"equal_mean_free_paths": 0.72, "equal_relaxation_times": -0.442}, "PBEsol": {"equal_mean_free_paths": 0.995, "equal_relaxation_times": -0.351}, "LAK": {"equal_mean_free_paths": 0.842, "equal_relaxation_times": -0.374}, "HSE06": {"equal_mean_free_paths": -1.8, "equal_relaxation_times": -1.51}, "r²SCAN with spin–orbit coupling": {"equal_mean_free_paths": 0.739, "equal_relaxation_times": -0.422}}, "its_mean_for_equal_paths": {"sign": "The methods disagree on its sign.", "range_across_methods_1e-10_m3_C": 2.79, "as_percent_of_their_mean_size": 270.0, "equal_times_give_the_opposite_sign_in": ["r²SCAN", "PBEsol", "LAK", "r²SCAN with spin–orbit coupling"]}, "from_that_mean": {"HSE06": {"sign": "as of electrons", "Hall_density_1e22_per_cm3": 3.46, "Hall_density_per_atom": 0.481, "Hall_mobility_for_each_nm_of_path_cm2_V_s": 1.6}}, "by_band_in_r²SCAN_for_equal_paths": {"about": "The bands near the Fermi level, upwards in energy, but for those with next to no part. Two that a screw axis sticks together on a face of the zone count as one.", "bands": [{"percent_of_the_conductivity": 100.0, "part_of_the_mean_Hall_coefficient_1e-10_m3_C": 0.717}]}, "magnetoresistance": {"about": "The rise of the resistivity in a field, in % and to no finer than 0.001, for equal paths. It depends only on the field times the path. A mean is over fields and currents along x, y and z. These values have no lab check.", "transverse_mean": {"r²SCAN": {"100 T nm": 0.79, "1000 T nm": 29.0}, "PBEsol": {"100 T nm": 0.83, "1000 T nm": 30.0}, "LAK": {"100 T nm": 0.78, "1000 T nm": 28.0}, "HSE06": {"100 T nm": 0.76, "1000 T nm": 27.0}, "r²SCAN with spin–orbit coupling": {"100 T nm": 0.8, "1000 T nm": 29.0}}, "longitudinal_mean": {"r²SCAN": {"100 T nm": 0.47, "1000 T nm": 10.0}, "PBEsol": {"100 T nm": 0.47, "1000 T nm": 10.0}, "LAK": {"100 T nm": 0.44, "1000 T nm": 9.4}, "HSE06": {"100 T nm": 0.54, "1000 T nm": 14.0}, "r²SCAN with spin–orbit coupling": {"100 T nm": 0.47, "1000 T nm": 10.0}}}, "Fermi_surface": {"r²SCAN": {"rho_lambda_1e-16_ohm_m2": 11.6, "mean_speed_1e5_m_s": 4.04, "ballistic_conductance_1e15_S_m2": {"(001)": 0.615, "(110)": 0.655, "(111)": 0.64}}, "PBEsol": {"rho_lambda_1e-16_ohm_m2": 11.5, "mean_speed_1e5_m_s": 3.73, "ballistic_conductance_1e15_S_m2": {"(001)": 0.628, "(110)": 0.662, "(111)": 0.645}}, "LAK": {"rho_lambda_1e-16_ohm_m2": 11.8, "mean_speed_1e5_m_s": 4.05, "ballistic_conductance_1e15_S_m2": {"(001)": 0.604, "(110)": 0.645, "(111)": 0.63}}, "HSE06": {"rho_lambda_1e-16_ohm_m2": 11.3, "mean_speed_1e5_m_s": 4.98, "ballistic_conductance_1e15_S_m2": {"(001)": 0.64, "(110)": 0.676, "(111)": 0.668}}, "r²SCAN with spin–orbit coupling": {"rho_lambda_1e-16_ohm_m2": 11.6, "mean_speed_1e5_m_s": 4.03, "ballistic_conductance_1e15_S_m2": {"(001)": 0.615, "(110)": 0.654, "(111)": 0.64}}}, "at_0_K": {"Hall_coefficient_1e-10_m3_C": {"r²SCAN": {"equal_mean_free_paths": 1.19, "equal_relaxation_times": -0.237}}, "largest_change_of_a_component_with_finer_meshes_and_sheets_in_r²SCAN": {"equal_mean_free_paths": {"1e-10_m3_C": 0.007, "percent_of_the_largest_component": 0.6}, "equal_relaxation_times": {"1e-10_m3_C": 0.002, "percent_of_the_largest_component": 0.8}}}, "copper_calculated_likewise": {"Hall_coefficient_at_295_K_1e-10_m3_C": {"with_the_phonons'_scattering": {"r²SCAN": -0.399, "PBEsol": -0.389, "RPBE": -0.477}, "equal_mean_free_paths": {"r²SCAN": -0.357, "PBEsol": -0.358, "LAK": -0.35, "HSE06": -0.375}, "equal_relaxation_times": {"r²SCAN": -0.452, "PBEsol": -0.453, "LAK": -0.444, "HSE06": -0.472}}, "transverse_magnetoresistance_at_100_T_nm_percent": {"r²SCAN": 0.027, "PBEsol": 0.027, "LAK": 0.027, "HSE06": 0.028}}, "structure_in_r²SCAN": {"conventional_cell": {"lengths_A": [6.9341, 6.9341, 6.9341], "angles_deg": [90.0, 90.0, 90.0]}, "primitive_vectors_A": [[0.0, 3.4671, 3.4671], [3.4671, 0.0, 3.4671], [3.4671, 3.4671, 0.0]], "fractional_sites": [["Zr", 0.0, 0.0, 0.0], ["Cu", 0.6245, 0.6245, 0.6245], ["Cu", 0.6245, 0.6245, 0.1266], ["Cu", 0.6245, 0.1266, 0.6245], ["Cu", 0.1266, 0.6245, 0.6245], ["Ag", 0.25, 0.25, 0.25]]}, "notes_on_the_results": {"doubts": ["The mean Hall coefficient's sign depends on the scattering: r²SCAN's for equal paths is the opposite of that for equal times and the phonons' own scattering in r²SCAN, and so may be wrong."]}, "run_times": ["r²SCAN relaxation of the crystal, with a search for lower electronic states, in our DFT code (6 atoms): 55 s on 32 vCPUs (AMD EPYC 9755).", "r²SCAN Fermi sheets at 295 K, with their orbits in a magnetic field, in our DFT code (6 atoms): 109 s on 16 vCPUs (AMD EPYC 9755).", "r²SCAN Fermi sheets at 0 K, with their orbits in a magnetic field, in our DFT code, 2 runs (6 atoms): 15 to 38 s each on 16 vCPUs (Intel Xeon).", "PBEsol Fermi sheets at 295 K, with their orbits in a magnetic field, in our DFT code (6 atoms): 100 s on 16 vCPUs (AMD EPYC 9755).", "LAK Fermi sheets at 295 K, with their orbits in a magnetic field, in our DFT code (6 atoms): 97 s on 16 vCPUs (AMD EPYC 9755).", "HSE06 Fermi sheets at 295 K, with their orbits in a magnetic field, in our DFT code (6 atoms): 97 s on 16 vCPUs (AMD EPYC 9755).", "r²SCAN with spin–orbit coupling Fermi sheets at 295 K, with their orbits in a magnetic field, in our DFT code (6 atoms): 217 s on 16 vCPUs (AMD EPYC 9755).", "r²SCAN phonons and their Hall coefficient, in our DFT code (6 atoms): 1,430 s on 32 vCPUs (Intel Xeon)."]}